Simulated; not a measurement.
{"formula": "CrB2", "space_group": "P6/mmm", "property": "the elastic constants, and the bulk, shear and Young's moduli, in HSE06+D3", "method": {"name": "small strains in HSE06, starting from the crystal as relaxed in HSE06+D3", "program": "dft", "run_in": "HSE06+D3", "in_general": "The crystal is relaxed in HSE06, with D3 dispersion if its ground state is in HSE06+D3 or has layers, chains or molecules, and strained slightly along each independent direction, in its magnetic order. Each cell's atoms are relaxed on a coarse k-mesh, and r²SCAN's change of stress on a fine one corrects for that, except in magnetic, correlated or nearly gapless insulators. The moduli are Hill's means at 0 K. The DFT code relaxes the crystal and each strained cell's atoms, and gives the stresses. Our own scripts combine them and fit the constants."}, "caution": "Some of these results are doubtful; see the notes after them.", "structure": {"cell": {"a": 2.956, "c": 3.04}, "sites": [["Cr", "1a", 0, 0, 0], ["B", "2d", "1/3", "2/3", 0.5]], "relaxed_in": "HSE06+D3", "starting_structure": "a measured one from the Crystallography Open Database"}, "values": {"bulk_modulus_in_HSE06+D3_in_GPa": 261, "shear_modulus_in_HSE06+D3_in_GPa": 230, "Young's_modulus_in_HSE06+D3_in_GPa": 533}, "notes_on_the_results": {"notes": ["The DFT code strained the relaxed crystal in HSE06+D3. Its largest moment is 2.27 μB. Its stresses are corrected for a coarse k-mesh by runs of r²SCAN+rVV10. r²SCAN has next to no gap there, so that correction is rough. HSE06 is poor for d metals. In a magnetic alloy or element, HSE06+D3 has several states of the d orbitals, and one of lower symmetry may lie below this one. In our tests in HSE06 one did in four of eight such metals, by 0.04 to 0.21 eV per atom.", "Elastic constants in GPa (atoms relaxed under strains of about 2%, x along a and y in the plane of a and b): C₁₁ = 686, C₁₂ = 115, C₁₃ = 93.6, C₃₃ = 429, C₄₄ = 194.", "A polycrystal, by Hill's mean: bulk modulus 261 GPa, shear modulus 230 GPa, Young's modulus 533 GPa, Poisson's ratio 0.16.", "With 1,584 k-points on the coarse mesh in place of 1,210, the bulk and shear moduli are 257 and 229 GPa, and single strains' stiffnesses move by up to 3%.", "Held at the hybrid's lattice and not its own, and with its atoms relaxed, r²SCAN+rVV10 gives a bulk modulus of 272 GPa and a shear modulus of 203 GPa."], "on_the_method": {"caveats": ["The DFT code strained the relaxed crystal in HSE06+D3. Its largest moment is 2.27 μB. Its stresses are corrected for a coarse k-mesh by runs of r²SCAN+rVV10.", "With 1,584 k-points on the coarse mesh in place of 1,210, the bulk and shear moduli are 257 and 229 GPa, and single strains' stiffnesses move by up to 3%.", "r²SCAN has next to no gap there, so that correction is rough. HSE06 is poor for d metals. In a magnetic alloy or element, HSE06+D3 has several states of the d orbitals, and one of lower symmetry may lie below this one. In our tests in HSE06 one did in four of eight such metals, by 0.04 to 0.21 eV per atom."]}}, "run_times": {"this_calculation": ["r²SCAN+rVV10 relaxation in a fixed cell for the elastic constants, 5 runs (3 atoms, 15,000 k-points, spin-polarised): from 7 s (1 step) to 2.5 min (4 steps) on 16 vCPUs (AMD EPYC), summing to 3.7 min.", "HSE06+D3 relaxation in a fixed cell for the elastic constants, 5 runs (3 atoms, 1,210 k-points, spin-polarised): from 29 s (1 step) to 2.8 min (3 steps) on 16 vCPUs, summing to 7.2 min.", "r²SCAN+rVV10 single point for the elastic constants, 12 runs (3 atoms, spin-polarised): from 4 s (1,210 k-points) to 15 s (15,000 k-points) on 4 vCPUs (AMD EPYC), summing to 97 s.", "r²SCAN+rVV10 single point for the elastic constants, 2 runs (3 atoms, 15,000 k-points, spin-polarised): 27 to 32 s each on 16 vCPUs (AMD EPYC).", "HSE06+D3 single point for the elastic constants, 4 runs (3 atoms, 1,584 k-points, spin-polarised): 47 s to 5.2 min each on 16 vCPUs, summing to 9.6 min.", "Together these used 5.8 vCPU-hours."]}}